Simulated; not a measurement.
{"formula": "Cu2HgSiTe2Se2", "space_group": "C2", "property": "point defect", "of": {"defect": "Li on Hg's site"}, "method": {"name": "HSE06 supercell at one k-point, with the atoms held where r²SCAN+rVV10 left them after a search in PBEsol, and corrected for its size", "program": "VASP 6.6.1, with our DFT code for the band gap and the permittivities, and pydefect 0.10.1 for the correction"}, "notes": ["Charges from +1 to −1 were calculated, in a supercell of 48 atoms whose images lie 11.0 Å apart. There, at one mean-value k-point, away from Γ, VASP relaxed eight defect structures with PBEsol, and then, with r²SCAN+rVV10, the best at each charge that the defect held. A relaxation stops, often at its first step in the second functional, once it is predicted to gain under 4 meV more in the first or 8 meV in the second, and that gain is counted. One that runs out of steps may have up to 50 meV left. The size correction (after Kumagai and Oba) uses a static permittivity of 12.4 to 15.8 by axis, from our DFT code's perturbation theory with r²SCAN. That functional gives this crystal a direct gap of only 0.25 eV, so the permittivity is a rough one, from a coarse k-mesh that avoids the points of high symmetry.", "Only the nearest neighbours are listed, so longer bonds may be left out.", "A shallow level's depth isn't the hybrid's own, since the model takes its mass and permittivity from the study in r²SCAN.", "The remaining notes are on the crystal's structure and ground state.", "r²SCAN+rVV10 puts Cu's and Ag's filled d levels too high, so such a compound's gap is typically 0.6 to 1.1 eV too narrow, and can close."], "values": {"host_band_gap_eV": 0.84, "stable_charges": [0, -1], "transition_levels": [{"charges": "0/-1", "above_valence_band_eV": 0.02, "below_conduction_band_eV": 0.82, "kind": "shallow acceptor"}]}, "structure": {"cell": {"a": 12.661, "b": 5.932, "c": 5.909, "beta": 116.7}, "sites": [["Cu", "4c", 0.2499, 0, 0.2774], ["Hg", "2a", 0, 0.507, 0], ["Si", "2b", 0, 0.0332, 0.5], ["Te", "4c", 0.1391, 0.7859, 0.8607], ["Se", "4c", 0.1297, 0.2366, 0.4011]], "relaxed_in": "r²SCAN+rVV10", "starting_structure": "a calculated one from the Open Quantum Materials Database"}, "ground_state": {"method": "r²SCAN+rVV10", "program": "our DFT code", "energy_above_hull_meV_per_atom": 31, "magnetic_order": "none"}, "notes_on_the_results": {"notes": ["VASP then ran HSE06 on two of the defect's structures and on the perfect cell, with the atoms held. Those are the states that were stable in r²SCAN or might become so, and the hybrid hasn't tested any other charge. The valence-band top is the perfect cell's highest level, moved by r²SCAN's step from its k-point to the true top, and the gap of 0.8 eV is HSE06's by our DFT code. These values leave out spin–orbit coupling, which narrows the ground state's gap by 0.06 eV.", "As the Fermi level rises through the gap, the defect's charge goes from 0 to −1. (0/−1) is shallow: no deeper state of its hole was found, and a hydrogen-like model with a calculated band mass of 0.32 free-electron masses binds it by roughly 0.02 eV. No positive state was found to be stable in the gap.", "Counting from the valence-band top, the study from r²SCAN+rVV10's energies, in the same gap, has (0/−1) shallow, about 0.02 eV from the valence-band top by a hydrogen-like model.", "At a charge of −1, it has 2 Se at 2.57 Å and 2 Te at 2.76 Å, where Hg had 2 Se at 2.72 Å and 2 Te at 2.80 Å."], "on_the_method": {"known_error": "Only two deep acceptors' levels were checked, which were 0.06 and 0.13 eV deeper than measured."}}, "run_times": {"this_property": ["Our DFT code, r²SCAN single point, 2 runs (8 atoms): 9 s (48 k-points) and 23 s (200 k-points) on 4 vCPUs (AMD EPYC).", "Our DFT code, r²SCAN single point with band energies (8 atoms, 135 k-points, bands at 172 k-points): 20 s on 16 vCPUs (AMD EPYC).", "Our DFT code, r²SCAN single point with band energies (8 atoms, 135 k-points, bands at 5 k-points): 14 s on 4 vCPUs (AMD EPYC).", "Our DFT code, HSE06 single point with band energies, 2 runs (8 atoms, 75 k-points): 95 s (bands at 1 k-point) and 2.4 min (bands at 5 k-points) on 16 vCPUs (AMD EPYC).", "Our DFT code, HSE06 single point (8 atoms, 75 k-points): 59 s on 16 vCPUs (AMD EPYC).", "Our DFT code, r²SCAN single point with band energies (8 atoms, 5×5×5 k-mesh, bands at 4 k-points): 13 s on 4 vCPUs (AMD EPYC 9R45).", "Our DFT code, r²SCAN DFPT permittivity and Born charges with their ground state (8 atoms, 50 k-points): 7.2 min on 4 vCPUs (AMD EPYC 9R45).", "Our DFT code, r²SCAN DFPT Γ-point phonons with their ground state (8 atoms, 50 k-points): 57 min on 4 vCPUs (Intel Xeon 6975P-C).", "pydefect, finite-size charge corrections, 8 runs: 2 s each on 4 vCPUs, summing to 16 s.", "Its runs, timed or not, include those on the perfect crystal, and the semilocal search for the defect's structures."]}}